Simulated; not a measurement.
{"formula": "TiPd4Pt", "space_group": "C2/m", "property": "electric field gradients and quadrupole couplings", "method": {"name": "r²SCAN", "program": "our DFT code", "known_error": "These runs use's own PAW data, which differ from the ground state's."}, "notes": ["The gradients are for atoms at rest. Vzz is the tensor's principal value of largest size. A coupling is the size of eQVzz/h, for the isotope's tabulated quadrupole moment Q (Stone, IAEA, INDC(NDS)-0833, 2021). A site's number counts its element's sites in the structure's order.", "Spin–orbit coupling is left out, which can move the gradients at and beside Pt. In our tests it moved some heavy elements' by next to nothing, and Bi's in Bi₂Se₃ by over half.", "We haven't compared a gradient at Pt with measurement, so the known error doesn't cover it."], "caution": "Some of these results are doubtful; see the notes after them.", "structure": {"cell": {"a": 4.793, "b": 8.329, "c": 4.752, "beta": 109.53}, "sites": [["Ti", "2a", 0, 0, 0], ["Pd", "4g", 0, 0.3347, 0], ["Pd", "4h", 0, 0.1648, 0.5], ["Pt", "2d", 0, 0.5, 0.5]], "relaxed_in": "r²SCAN", "starting_structure": "a calculated one from the Alexandria database"}, "values": {"sites": {"Ti": {"Vzz_1e21_V_per_m2": -0.76, "asymmetry": 0.22, "isotope": "49Ti", "quadrupole_coupling_size_MHz": 4.53, "highest_NQR_line_MHz": 0.967}, "Pd1": {"Vzz_1e21_V_per_m2": -5.1, "asymmetry": 0.03, "isotope": "105Pd", "quadrupole_coupling_size_MHz": 81.3, "highest_NQR_line_MHz": 24.4}, "Pd2": {"Vzz_1e21_V_per_m2": 5.77, "asymmetry": 0.09, "isotope": "105Pd", "quadrupole_coupling_size_MHz": 92.0, "highest_NQR_line_MHz": 27.6}, "Pt": {"Vzz_1e21_V_per_m2": 17.8, "asymmetry": 0.29, "Vzz_axis": "towards a neighbouring Ti"}}}, "ground_state": {"method": "r²SCAN", "program": "our DFT code", "energy_above_hull_meV_per_atom": 66, "magnetic_order": "none"}, "notes_on_the_results": {"notes": ["By Löwdin's projections in our DFT code, Pt's d orbitals hold 9.01 electrons, and dxy + dx²−y² − (dxz + dyz)/2 − dz² is +0.06, with z along the axis of Vzz. These counts move charge from anions to cations, so they compare only between sites with like neighbours, and to about 0.03 electron. A positive imbalance makes Vzz more positive, but uneven p orbitals, which aren't counted, often outweigh it.", "The gradient at Pd1, Pd2 and Pt is what is left of large parts that cancel. In our repeats of gradients over 0.3 × 10²¹ V/m² that passed our other checks, our DFT code's and VASP's sizes differed by over a quarter at 3 of 36 sites of Pd.", "At Ti, Pd1 and Pd2, a coarser mesh of k-points may change the gradient by up to a quarter, or by 0.04 × 10²¹ V/m² where it is small.", "The remaining notes are on the crystal's structure and ground state.", "Another structure of this formula, one built by analogy with a form of ScPd₄Pt, in space group Cmmm, lies 64 meV per atom below the crystal."]}, "run_times": {"this_property": ["Our DFT code, r²SCAN single point with electric field gradients (6 atoms, 4,500 k-points): 64 s on 16 vCPUs (Intel Xeon).", "Our DFT code, r²SCAN single point with electric field gradients on a coarser k-mesh as a check (6 atoms, 2,366 k-points): 1.9 min on 4 vCPUs (Intel Xeon).", "Our DFT code, r²SCAN single point (6 atoms, 972 k-points): 69 s on 4 vCPUs (Intel Xeon).", "Together these used 29 vCPU-minutes."]}}